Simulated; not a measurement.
{"formula": "BaPt2GeBi", "space_group": "P2_1/m", "property": "plasma frequency and Fermi velocity", "method": {"name": "r²SCAN", "program": "The DFT code and BoltzTraP2 26.3.1", "known_error": "In our tests on 28 metals, its plasma frequencies missed the measured ones by 13% in the median and were mostly too high, most of all in the magnets Fe and FeSn, at 1.7 and 2.6 times the measured."}, "notes": ["BoltzTraP2 interpolated the bands from 5104 irreducible k-points. The sums over the Fermi surface are at 300 K, without spin–orbit coupling. The plasma frequency is Drude's, unscreened. All electrons are taken to have one mean free path λ, which isn't calculated. Correlations that make electrons heavier are left out."], "structure": {"cell": {"a": 4.819, "b": 4.69, "c": 10.396, "beta": 90.82}, "sites": [["Ba", "2e", 0.2393, 0.25, 0.2668], ["Pt", "2e", 0.248, 0.25, 0.8381], ["Pt", "2e", 0.6979, 0.25, 0.4942], ["Ge", "2e", 0.219, 0.25, 0.5998], ["Bi", "2e", 0.7473, 0.25, 0.999]], "relaxed_in": "r²SCAN", "starting_structure": "a calculated one from the Open Quantum Materials Database"}, "values": {"plasma_frequency_eV": 3.47, "rms_fermi_velocity_1e5_m_per_s": 5.7, "resistivity_times_mean_free_path_1e-16_ohm_m2": 25.3, "lowest_plasma_frequency_eV": 2.48, "highest_plasma_frequency_eV": 4.01, "resistivity_times_mean_free_path_along_best_axis_1e-16_ohm_m2": 19.4, "resistivity_times_mean_free_path_along_worst_axis_1e-16_ohm_m2": 45.8}, "ground_state": {"method": "r²SCAN", "program": "dft", "energy_above_hull_meV_per_atom": 24, "magnetic_order": "none"}, "notes_on_the_results": {"notes": ["The plasma frequency is 4.01 eV along b, 3.73 at 3° from the normal to the bc plane and 2.48 at 3° from c, with a root mean square of 3.47. On their own k-mesh, these sums have 0.33 states per eV and atom at the Fermi level.", "The resistivity times λ is 19.4 × 10⁻¹⁶ Ω m² along b, 22.2 at 4° from the normal to the bc plane and 45.8 at 4° from c, with a harmonic mean of 25.3."]}, "run_times": {"this_property": ["r²SCAN single point with band energies, 13 runs (10 atoms, 196 k-points): from 13 s (bands at 88 k-points) to 50 s (bands at 1,276 k-points) on 16 vCPUs, summing to 7.1 min.", "BoltzTraP2, band interpolation and Boltzmann transport, 4 runs (10 atoms, 6 bands): from 3 s (88 irreducible k-points) to 14 s (1,806 irreducible k-points) on 4 vCPUs (Intel Xeon), summing to 26 s.", "BoltzTraP2, band interpolation and Boltzmann transport (10 atoms, 6 bands, 5,104 irreducible k-points): 61 s on 32 vCPUs (Intel Xeon).", "Together these used 2.5 vCPU-hours."]}}